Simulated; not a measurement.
{"material": "amorphous SiO₂/largely crystalline HfO₂ with an oxide layer of 75% Be and 25% Mg", "family": "dipole layers between amorphous silica and largely crystalline hafnia", "design": {"dopant": "Be", "codopant": "Mg", "share": 25}, "added_cations_1e14_per_cm2": {"Be": 5.44, "Mg": 1.81}, "method": "Learned potentials made this structure. NEP89 quenched the two films, and PET-MAD relaxed them, and then, with every mass set to 25 u, melted the middle of the stack at 5000 K, held it at 3200 K for 4.5 ps, cooled it to 1400 K in 9 ps and then to 100 K, and relaxed it. r²SCAN at 500 eV (PAW, Γ point, dipole correction) then relaxed it for up to 12 steps, towards 0.12 eV/Å. Atoms tagged 0 stayed where the potentials put them, and those tagged 2 moved as one body. The undoped stacks' and crystalline oxides' values were calculated beforehand in the DFT code, with the same PAW files. A threshold shift is the vacuum step of a blank, which is the same stack with a layer of HfO₂, less this stack's.", "check_against_measurements": "This method missed its check: for six elements, differences between mean shifts were 0.32 V off, where 0.25 was allowed and predicting no change gives 0.44. That supports a large change's direction, and not its size. The other quantities are unchecked. No measured shift was compared for Be.", "limits": "There is no silicon channel, gate metal or fixed charge, and the layer was put at the interface by hand. The potentials have no explicit long-range electrostatics. PET-MAD's energies favour large dipoles more than r²SCAN's do, so it probably exaggerates differences between layers. The slab's free faces can set its gap. The melt's height is fixed by an assumed volume for each oxide, which the added thickness mostly repeats.", "note": "This is one small glass. Its step scatters from glass to glass by 0.6 to 1.2 V, depending on the layer, so only the mean of many is a prediction. A state's shares are as the DFT code divides it among the atoms, and another division would give other shares.", "zero_of_the_shifts": "The blank only adds HfO₂ to HfO₂, which should shift nothing, yet its vacuum step lies 0.26 ± 0.05 V from that of the stack with no layer, for an unknown cause. So the zero of these shifts is unsure by about that much, and those from the blank were mostly more negative than the measured ones.", "threshold_shift_of_all_cells_V": {"mean": 0.016, "standard_error": 0.08, "cells": 127, "mean_from_the_stack_with_no_layer": 0.277}, "r2SCAN": {"vacuum_step_hafnia_less_silica_eV": -2.874, "slab_gap_eV": 3.319, "highest_filled_state_shares": {"Si": 0.04, "O": 0.94, "Hf": 0.0, "Be": 0.01, "Mg": 0.01}, "lowest_empty_state_shares": {"Si": 0.0, "O": 0.39, "Hf": 0.61, "Be": 0.0, "Mg": 0.0}, "threshold_shift_V": 1.033, "largest_force_left_eV_per_angstrom": 0.084, "dopants": {"Be": {"effective_coordination_number": 3.08, "oxygen_bond_angstrom": 1.585, "share_of_its_oxygens_on_Si": 0.6, "share_of_its_oxygens_on_Hf": 0.47}, "Mg": {"effective_coordination_number": 4.04, "oxygen_bond_angstrom": 1.961, "share_of_its_oxygens_on_Si": 1.0, "share_of_its_oxygens_on_Hf": 0.22}}, "Si_O_Si_bridges": 38, "oxygens_on_one_Si": 20, "O_O_bonds": 0}, "structure_from_the_learned_potentials": {"cell_angstrom": [10.5, 10.5, 28.0], "elements": "Si O O O O Si Si O O O Si O Si O O Si Si O Si Si O O O O O O O Si O O Si O O O O O O O Si O Si Si O O Si O Si O O O O Si O O O O Si O O O Si O O Si O O Si O O Si Si Si O O O O Hf O O Hf Hf O O O O O Hf O O O O O Hf O O O Hf O O O O O O Hf O O Hf Hf Hf O O O O O Hf O O Hf Hf Hf O O Hf O O Hf O O O O Hf Hf O O Hf O Hf O Hf Hf O Hf Hf O O Be O O Mg Be Be O Be Be Mg O O O O Be", "tags": "1111101001001000110101010100110100111100100110101001001000011110010110111121112112111211121211222122111121221212211111122222212121221122221222221111111111111111", "positions_angstrom": [[7.38, 8.41, 14.085], [7.402, 9.684, 13.03], [3.889, 8.073, 12.165], [1.562, 1.64, 14.375], [6.092, 6.841, 11.359], [1.683, 9.349, 6.084], [9.119, 6.954, 9.753], [3.358, 4.165, 8.679], [4.925, 0.256, 5.841], [8.28, 8.153, 10.358], [9.61, 0.079, 6.268], [5.833, 0.377, 8.308], [4.037, 4.271, 13.155], [0.012, 7.313, 8.96], [5.95, 8.423, 5.512], [5.747, 9.278, 8.578], [7.791, 2.287, 10.133], [4.266, 2.789, 12.413], [7.364, 8.308, 6.356], [4.897, 2.001, 11.053], [2.105, 6.207, 7.927], [0.666, 6.636, 14.9], [8.967, 1.576, 6.09], [3.833, 2.591, 15.408], [4.511, 8.769, 7.632], [5.676, 8.931, 10.11], [7.072, 8.589, 7.939], [4.584, 9.181, 6.038], [7.932, 0.961, 11.094], [1.077, 2.366, 11.37], [1.116, 0.447, 8.389], [2.727, 0.51, 12.207], [8.209, 4.13, 6.78], [3.106, 8.949, 5.36], [3.319, 7.188, 14.532], [4.104, 5.492, 12.126], [6.2, 2.71, 10.379], [5.455, 0.72, 11.961], [8.014, 2.541, 7.012], [8.266, 6.064, 8.68], [0.228, 0.585, 14.112], [0.682, 6.831, 7.555], [0.907, 7.991, 6.477], [0.237, 0.151, 12.555], [7.054, 0.655, 12.424], [1.533, 2.036, 8.374], [8.859, 4.606, 11.766], [8.243, 2.182, 8.584], [1.673, 5.225, 10.422], [2.145, 10.183, 7.395], [6.48, 2.259, 6.604], [1.284, 0.811, 11.437], [10.131, 0.107, 7.825], [10.202, 5.732, 6.899], [9.008, 10.457, 17.299], [7.892, 6.78, 6.187], [8.597, 5.654, 7.13], [3.987, 2.076, 7.414], [8.492, 9.428, 5.948], [9.321, 5.933, 11.017], [4.465, 6.84, 11.223], [3.854, 6.557, 9.782], [8.799, 3.391, 10.726], [5.31, 1.259, 7.045], [0.48, 10.253, 5.389], [3.716, 1.893, 9.983], [3.064, 2.584, 8.612], [1.186, 0.051, 9.98], [5.79, 7.85, 13.978], [2.675, 5.5, 9.247], [4.212, 8.302, 13.729], [2.123, 6.831, 15.535], [3.812, 0.035, 18.993], [3.974, 9.76, 14.43], [2.048, 9.244, 20.826], [7.918, 3.729, 15.063], [0.363, 9.64, 17.061], [9.492, 1.445, 14.593], [9.047, 9.244, 20.824], [7.186, 9.356, 17.327], [3.847, 9.21, 17.347], [3.799, 8.918, 22.639], [7.79, 8.971, 15.501], [3.991, 2.576, 18.418], [7.469, 7.714, 18.459], [2.044, 1.272, 20.624], [3.764, 3.873, 16.915], [0.38, 5.454, 18.97], [0.076, 7.957, 18.174], [5.547, 3.993, 20.824], [7.087, 10.498, 19.039], [9.048, 3.996, 20.828], [5.548, 6.5, 18.406], [5.578, 4.932, 17.051], [3.797, 1.226, 22.579], [0.296, 6.478, 22.589], [3.799, 10.357, 21.108], [2.533, 5.596, 16.562], [7.298, 6.476, 22.584], [2.049, 3.996, 20.823], [0.346, 0.58, 18.733], [5.445, 10.462, 16.982], [3.705, 7.819, 18.78], [7.654, 3.982, 17.156], [0.3, 3.666, 22.638], [5.445, 7.94, 16.987], [5.547, 7.772, 22.214], [0.297, 10.359, 21.109], [9.603, 5.43, 14.728], [7.296, 3.667, 22.64], [6.667, 2.386, 17.454], [0.297, 8.92, 22.638], [9.045, 1.273, 20.628], [2.23, 0.064, 17.051], [2.094, 6.555, 18.509], [1.687, 3.044, 17.459], [3.701, 5.303, 18.895], [3.505, 1.145, 13.853], [9.158, 6.56, 18.527], [9.047, 7.773, 22.215], [9.049, 6.524, 20.63], [3.799, 6.476, 22.586], [5.547, 2.521, 22.214], [5.545, 1.272, 20.628], [0.297, 1.226, 22.581], [5.574, 1.254, 18.555], [7.296, 8.918, 22.639], [2.129, 8.013, 16.703], [5.545, 6.52, 20.631], [0.345, 3.913, 15.431], [9.048, 2.521, 22.214], [2.047, 7.774, 22.218], [8.942, 5.664, 16.688], [7.412, 5.191, 18.899], [0.298, 5.111, 21.115], [5.548, 9.243, 20.822], [3.798, 5.11, 21.113], [7.298, 1.225, 22.585], [2.212, 1.45, 18.526], [7.298, 5.108, 21.113], [2.046, 6.524, 20.633], [2.048, 2.521, 22.21], [7.299, 10.359, 21.111], [3.797, 3.667, 22.638], [7.111, 1.925, 13.521], [0.252, 3.304, 16.88], [10.03, 4.499, 12.926], [7.481, 4.538, 12.617], [6.421, 6.061, 13.115], [6.808, 3.646, 13.766], [6.806, 8.034, 10.619], [0.407, 9.814, 15.1], [8.297, 2.254, 14.513], [9.453, 1.256, 18.136], [1.235, 4.152, 11.849], [2.468, 4.135, 13.644], [5.402, 4.457, 14.032], [8.15, 6.97, 13.871], [9.403, 2.789, 17.568], [1.482, 3.251, 14.57]]}, "structure_after_r2SCAN": {"cell_angstrom": [10.5, 10.5, 28.0], "elements": "Si O O O O Si Si O O O Si O Si O O Si Si O Si Si O O O O O O O Si O O Si O O O O O O O Si O Si Si O O Si O Si O O O O Si O O O O Si O O O Si O O Si O O Si O O Si Si Si O O O O Hf O O Hf Hf O O O O O Hf O O O O O Hf O O O Hf O O O O O O Hf O O Hf Hf Hf O O O O O Hf O O Hf Hf Hf O O Hf O O Hf O O O O Hf Hf O O Hf O Hf O Hf Hf O Hf Hf O O Be O O Mg Be Be O Be Be Mg O O O O Be", "tags": "1111101001001000110101010100110100111100100110101001001000011110010110111121112112111211121211222122111121221212211111122222212121221122221222221111111111111111", "positions_angstrom": [[7.552, 8.293, 13.956], [7.483, 9.594, 12.947], [3.996, 7.987, 12.123], [1.708, 1.541, 14.306], [6.172, 6.766, 11.261], [1.683, 9.349, 6.084], [9.134, 6.934, 9.752], [3.358, 4.165, 8.679], [4.925, 0.256, 5.841], [8.328, 8.139, 10.386], [9.61, 0.079, 6.268], [5.833, 0.377, 8.308], [4.147, 4.185, 13.116], [0.012, 7.313, 8.96], [5.95, 8.423, 5.512], [5.747, 9.278, 8.578], [7.843, 2.233, 10.124], [4.327, 2.704, 12.378], [7.364, 8.308, 6.356], [4.954, 1.939, 11.014], [2.105, 6.207, 7.927], [0.857, 6.518, 14.77], [8.967, 1.576, 6.09], [4.036, 2.415, 15.305], [4.511, 8.769, 7.632], [5.714, 8.93, 10.114], [7.072, 8.589, 7.939], [4.584, 9.181, 6.038], [7.974, 0.871, 11.023], [1.249, 2.298, 11.4], [1.116, 0.447, 8.389], [2.811, 0.344, 12.168], [8.209, 4.13, 6.78], [3.106, 8.949, 5.36], [3.545, 7.006, 14.448], [4.236, 5.391, 12.067], [6.264, 2.67, 10.398], [5.503, 0.656, 11.95], [8.014, 2.541, 7.012], [8.266, 6.064, 8.68], [0.363, 0.507, 14.045], [0.682, 6.831, 7.555], [0.907, 7.991, 6.477], [0.305, 0.088, 12.491], [7.122, 0.563, 12.36], [1.533, 2.036, 8.374], [8.941, 4.523, 11.703], [8.243, 2.182, 8.584], [1.696, 5.255, 10.446], [2.145, 10.183, 7.395], [6.48, 2.259, 6.604], [1.381, 0.733, 11.408], [10.131, 0.107, 7.825], [10.202, 5.732, 6.899], [9.241, 10.311, 17.182], [7.892, 6.78, 6.187], [8.597, 5.654, 7.13], [3.987, 2.076, 7.414], [8.492, 9.428, 5.948], [9.34, 5.876, 10.985], [4.548, 6.76, 11.164], [3.891, 6.524, 9.745], [8.913, 3.28, 10.709], [5.31, 1.259, 7.045], [0.48, 10.253, 5.389], [3.759, 1.87, 9.963], [3.064, 2.584, 8.612], [1.232, 0.006, 9.954], [5.958, 7.739, 13.894], [2.675, 5.5, 9.247], [4.377, 8.176, 13.67], [2.312, 6.673, 15.407], [4.05, -0.122, 18.826], [4.121, 9.605, 14.415], [2.295, 9.09, 20.662], [8.063, 3.621, 14.957], [0.593, 9.503, 16.93], [9.624, 1.343, 14.563], [9.294, 9.09, 20.66], [7.424, 9.213, 17.176], [4.078, 9.067, 17.155], [4.046, 8.764, 22.475], [8.039, 8.829, 15.36], [4.229, 2.426, 18.256], [7.705, 7.566, 18.311], [2.291, 1.117, 20.46], [4.0, 3.733, 16.766], [0.618, 5.3, 18.814], [0.296, 7.809, 18.035], [5.794, 3.838, 20.661], [7.324, 10.356, 18.886], [9.295, 3.842, 20.664], [5.79, 6.361, 18.244], [5.814, 4.793, 16.922], [4.044, 1.071, 22.415], [0.543, 6.323, 22.425], [4.046, 10.203, 20.944], [2.736, 5.443, 16.432], [7.545, 6.322, 22.42], [2.296, 3.842, 20.659], [0.589, 0.44, 18.593], [5.69, 10.309, 16.817], [3.929, 7.68, 18.602], [7.882, 3.829, 17.033], [0.547, 3.512, 22.474], [5.688, 7.79, 16.838], [5.794, 7.618, 22.051], [0.544, 10.205, 20.945], [9.766, 5.349, 14.61], [7.543, 3.512, 22.476], [6.888, 2.234, 17.296], [0.544, 8.766, 22.474], [9.292, 1.118, 20.464], [2.462, -0.074, 16.894], [2.329, 6.407, 18.353], [1.907, 2.901, 17.307], [3.937, 5.154, 18.748], [3.66, 0.998, 13.758], [9.394, 6.418, 18.379], [9.294, 7.618, 22.051], [9.296, 6.369, 20.466], [4.046, 6.322, 22.423], [5.794, 2.366, 22.05], [5.792, 1.117, 20.464], [0.544, 1.072, 22.417], [5.802, 1.091, 18.386], [7.543, 8.763, 22.475], [2.326, 7.868, 16.558], [5.792, 6.365, 20.467], [0.482, 3.811, 15.346], [9.295, 2.367, 22.05], [2.294, 7.619, 22.054], [9.125, 5.539, 16.563], [7.644, 5.035, 18.768], [0.545, 4.957, 20.951], [5.796, 9.088, 20.658], [4.045, 4.956, 20.949], [7.545, 1.071, 22.421], [2.45, 1.308, 18.359], [7.545, 4.954, 20.949], [2.293, 6.369, 20.47], [2.295, 2.367, 22.046], [7.546, 10.205, 20.947], [4.044, 3.513, 22.474], [7.224, 1.814, 13.465], [0.454, 3.19, 16.782], [10.13, 4.405, 12.845], [7.561, 4.421, 12.542], [6.526, 5.956, 13.002], [6.92, 3.547, 13.704], [6.848, 8.008, 10.566], [0.582, 9.706, 14.989], [8.428, 2.145, 14.422], [9.682, 1.108, 18.016], [1.342, 4.093, 11.823], [2.592, 4.079, 13.637], [5.512, 4.353, 13.991], [8.3, 6.842, 13.74], [9.626, 2.645, 17.478], [1.606, 3.142, 14.494]]}, "run_times": ["melt and quench of 2 cells with the learned potential PET-MAD, 64 runs (160 atoms): 1,995 to 9,053 s each on 4 vCPUs (AMD EPYC, Intel Xeon).", "r²SCAN relaxation, 128 runs (160 atoms): 138 to 1,126 s each on 16 vCPUs (AMD EPYC, Intel Xeon).", "HSE06 single point, 4 runs (160 atoms): 583 to 738 s each on 16 vCPUs (Intel Xeon)."]}